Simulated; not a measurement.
{"formula": "K4Mn3F10", "space_group": "I4/mmm", "property": "altermagnetism and spin splitting", "method": {"name": "r²SCAN+U (U = 1.7 eV on Mn)", "program": "dft", "known_error": "Its classing of a given order agreed with a second analysis for all 137 antiferromagnets in our tests, so it is as sure as the calculated order and structure."}, "notes": ["The remaining notes are on the crystal's structure and ground state.", "In our tests on five chlorides and bromides, the gap in r²SCAN with a U was up to 1.5 eV too narrow. We have tested no fluoride, whose gap may be several eV too narrow.", "r²SCAN+U can choose the wrong magnetic order, or give one to a crystal that really has none."], "structure": {"cell": {"a": 4.192, "c": 29.895}, "sites": [["K", "4e", 0, 0, 0.2969], ["K", "4e", 0, 0, 0.4307], ["Mn", "2a", 0, 0, 0], ["Mn", "4e", 0, 0, 0.141], ["F", "4c", 0, 0.5, 0], ["F", "4e", 0, 0, 0.0703], ["F", "4e", 0, 0, 0.2108], ["F", "8g", 0, 0.5, 0.1394]], "relaxed_in": "r²SCAN+U (U = 1.7 eV on Mn)", "starting_structure": "a calculated one from the Alexandria database"}, "values": {"is_altermagnet": false, "largest_spin_moment_within_a_sphere_μB": 4.23}, "ground_state": {"method": "r²SCAN+U", "program": "dft", "energy_above_hull_meV_per_atom": 0, "magnetic_order": "antiferromagnetic"}, "notes_on_the_results": {"notes": ["In the calculated order, spins are opposed in all of the Mn1–Mn1 pairs at 4.19 Å and in all of the Mn2–Mn2 pairs at 4.19 Å. An element's sites are numbered as they come in the structure. The real crystal's pattern can be another.", "It isn't an altermagnet, since a translation takes one spin's atoms to the other's, which makes the two spins' bands the same at every k-point. None of the orders that were searched is one."]}}